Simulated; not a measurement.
{"formula": "Rb2Bi2(SeO3)3F2", "space_group": "Cm", "property": "point defect", "of": {"defect": "Pb on Bi's site", "site": ["Bi", "2a", 0.7115, 0, 0.1821]}, "method": {"name": "r²SCAN supercell at one k-point, searched from several starting structures in PBEsol, relaxed in VASP, given its energies by single points in our DFT code, corrected for its size, and set against HSE06's band edges", "program": "VASP 6.6.1 for the supercells' structures, with our DFT code for their energies, our DFT code for the band edges and the permittivity, and pydefect 0.10.1 for the correction", "known_error": "Twenty-four acceptors' levels were 0.26 eV from measured ones on average, and mostly too deep, and localised holes were up to 0.8 eV too deep; formation energies were 0.5 eV off for Schottky and Frenkel pairs, nearly all in halides, and a like calculation of neutral oxygen vacancies was 0.8 eV off. All those tests but the oxygen vacancies' had VASP's energies for the supercells, and not our DFT code's. The cells weren't relaxed again in our DFT code, which would usually change the energies only slightly."}, "notes": ["Spin–orbit coupling is left out, and could move a level in the 6p shell of Pb by half an eV or more, though hardly one in its 6s shell.", "The remaining notes are on the crystal's structure and ground state.", "With spin–orbit coupling a gap in r²SCAN is usually too narrow, so it needn't be nearer the real one than the gap without."], "caution": "Some of these results are doubtful; see the notes after them.", "values": {"host_band_gap_eV": 4.53, "stable_charges": [1, 0, -1], "transition_levels": [{"charges": "+1/0", "above_valence_band_eV": 0.93, "below_conduction_band_eV": 3.6}, {"charges": "0/-1", "above_valence_band_eV": 1.09, "below_conduction_band_eV": 3.44, "kind": "hole localised at the defect"}], "formation_energy_with_fermi_level_at_valence_band_top_eV": {"+1": -0.35, "0": 0.58, "-1": 1.67}, "formation_energy_with_fermi_level_in_mid_gap_eV": -0.59, "growth_for_these_energies": {"favours_the_defect": "most", "chemical_potentials_from_elements_at_0_K_eV": {"Pb": -2.13, "Bi": -2.45}, "in_equilibrium_with": ["O₂ gas at 1000 K and 1 bar", "solid Rb₂BiF₅ from Alexandria", "solid PbSeO₃ from the Materials Project", "solid Rb₂SeO₄ from the Materials Project", "solid RbSeO₂F from Alexandria"]}, "unpaired_electrons": {"+1": 0, "0": 1, "-1": 0}}, "structure": {"cell": {"a": 13.189, "b": 5.971, "c": 7.719, "beta": 92.91}, "sites": [["Rb", "2a", 0, 0, 0], ["Rb", "2a", 0.4246, 0, 0.3419], ["Bi", "2a", 0.1151, 0, 0.5226], ["Bi", "2a", 0.7115, 0, 0.1821], ["Se", "2a", 0.3088, 0, 0.8973], ["Se", "2a", 0.6117, 0, 0.7498], ["Se", "2a", 0.8432, 0, 0.5623], ["O", "2a", 0.1878, 0, 0.8135], ["O", "2a", 0.5843, 0, 0.9635], ["O", "2a", 0.9415, 0, 0.4246], ["O", "4b", 0.0378, 0.2849, 0.6683], ["O", "4b", 0.2723, 0.2842, 0.4775], ["O", "4b", 0.3092, 0.2237, 0.0357], ["F", "4b", 0.0973, 0.2522, 0.2669]], "relaxed_in": "r²SCAN", "starting_structure": "a measured one from the Crystallography Open Database"}, "ground_state": {"method": "r²SCAN", "program": "our DFT code", "energy_above_hull_meV_per_atom": 0, "magnetic_order": "none"}, "notes_on_the_results": {"notes": ["Charges from +1 to −1 were calculated, in a supercell of 54 atoms whose images lie 9.8 Å apart. There, at one mean-value k-point, away from Γ, VASP relaxed ten defect structures with PBEsol, and then, with r²SCAN, the best at each charge that the defect held. A relaxation stops, often at its first step in the second functional, once it is predicted to gain under 4 meV more in the first or 8 meV in the second, and that gain is counted. One that runs out of steps may have up to 50 meV left. The size correction (after Kumagai and Oba) uses a static permittivity of 11 to 39 by axis. Of two sites it is on the one that is lowest at a charge of −1, by 0.13 eV in PBEsol. Its other charges were started only there, and on another site its levels may differ.", "Aligned by the mean electrostatic potential, HSE06's valence-band top lies 0.51 eV below r²SCAN's, and its conduction-band bottom 0.27 eV above r²SCAN's, whose gap is 3.75 eV with the supercell's settings. These values leave out spin–orbit coupling, which narrows the ground state's gap by 0.69 eV. Unless it is said below, a deep level stays put while those edges move, so its depth changes by that edge's shift.", "The formation energies and levels are from single points in our DFT code with r²SCAN, at the same k-point, on the structures that VASP relaxed: the perfect cell's and the defect's at charges of +1, 0 and −1, and also as the trapped hole distorts it. The elements' energies are our DFT code's too, as the chemical potentials are. The structures, the spins, the orbitals that decide which states count and the relaxation that follows a capture are VASP's. So are r²SCAN's own gap and band edges above, and the energy by which the perfect crystal traps a carrier, which therefore compares only roughly with the energies here.", "At the level (0/−1) the hole is localised on a single Pb (one with 2 F and 3 O neighbours). Its energy is taken from the orbital that it empties, in the distorted cell with that orbital filled, since r²SCAN would spread it out, and moves with the valence-band top from r²SCAN to HSE06. In our tests holes that spread this far over their neighbours came out 0.2 to 0.3 eV too deep in a cell of the usual size.", "At a charge of −1, it has 2 F at 2.38 Å and 5 O at 2.50 to 2.85 Å, where Bi had 2 F at 2.23 Å and 5 O at 2.32 to 2.71 Å. At a charge of +1, it has 2 F at 2.18 Å and 4 O at 2.20 Å, where Bi had 2 F at 2.23 Å and 5 O at 2.32 to 2.71 Å (of which 1 O is now 3.64 Å away), and lies 0.3 Å off the site. At a charge of 0 the defect has the localised hole. 28% of its orbital is on one Pb, with 42% in all on five O nearby. The Pb's 2 bonds to F, of 2.38 Å, shorten by 0.08 Å, and its 3 bonds to O, of 2.50 to 2.60 Å, shorten by between 0.11 and 0.16 Å.", "The following capture's numbers are only for information, and aren't settled, since the carrier is loosely trapped, and in GaN such a one's emission came out 0.8 eV too low. At a charge of 0 the defect can capture an electron from the conduction-band bottom, which frees 3.44 eV. The atoms then move, by 3.5 amu^½ Å in mass-weighted distance, and give 0.98 eV to phonons, so the emission peaks at 2.45 eV. Of that relaxation, 0.46 eV is the correction for the cell's size, mostly for the ions' polarisation beyond it. The motion and its forces are only those within the cell. By the forces that set off that motion, the phonons' mean energy is 52 meV, and so the Huang–Rhys factor is 19. That makes the band 0.53 eV wide at half its height in the cold, and 0.61 eV at 300 K. The two states' parabolas cross 1.5 eV up, which is the classical barrier to capture without light. Any error in HSE06's gap passes into these energies.", "By this method a hole also traps itself in the perfect crystal, by 0.72 eV, so no more than the rest of its depth binds it to the defect.", "F₂ and O₂ are taken as no richer than at 1000 K and 1 bar, and all else is at 0 K. With the Fermi level less than 0.35 eV above the valence-band top, or less than 2.86 eV below the conduction-band bottom, its energy is below zero, so it would form until it had pushed the Fermi level back.", "The charge 0 is stable by only 0.08 eV, which is within this method's error, so it may not be stable at all. Only the nearest neighbours are listed, so longer bonds may be left out. In such a compound of Bi, HSE06's gap may be too wide as well as too narrow, and the levels' depths err with it. The edges' error also passes into the formation energies of charged states, and of those with a shallow or localised carrier.", "The remaining notes are on the crystal's structure and ground state.", "Without spin–orbit coupling, a wide gap in r²SCAN of an oxide of Bi is typically within about 10% of the measured edge of absorption."]}, "run_times": {"this_property": ["Our DFT code, r²SCAN single point, 6 runs: from 13 s (18 atoms, 36 k-points) to 52 s (54 atoms, 1 k-point, spin-polarised) on 4 vCPUs, summing to 2.5 min.", "Our DFT code, HSE06 single point with band energies (18 atoms, 30 k-points, bands at 3 k-points): 82 s on 16 vCPUs (AMD EPYC).", "Our DFT code, r²SCAN single point with band energies (18 atoms, 75 k-points, bands at 4 k-points): 53 s on 4 vCPUs (Intel Xeon).", "Our DFT code, r²SCAN DFPT Γ-point phonons, permittivity and Born charges with their ground state (18 atoms, 36 k-points, further k-points of its own for the field's response): 70 s on 16 vCPUs (AMD EPYC).", "pydefect, finite-size charge corrections, 17 runs: 2 to 4 s each on 4 vCPUs, summing to 47 s.", "Our DFT code, r²SCAN single point with band energies (18 atoms, 75 k-points, bands at 13 k-points): 32 s on 4 vCPUs (Intel Xeon).", "Its runs, timed or not, include those on the perfect crystal, and any on an element, but not those behind its hull of competing phases."]}}